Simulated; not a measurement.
{"formula": "CdGe2O5", "space_group": "P-1", "property": "effective masses", "method": {"name": "r²SCAN without spin–orbit coupling or phonons, as the bare bands' conductivity masses, averaged over each edge's carriers at 300 K", "program": "The DFT code and BoltzTraP2 26.3.1", "known_error": "We have no test on bands as narrow as its holes', whose masses depend strongly on the functional, and whose real carriers often hop as small polarons, while in our tests the electrons' masses of 12 semiconductors were 8% off HSE06's."}, "notes": ["A carrier's mass is the harmonic mean over directions.", "The distance to the next band is the least at one k-point, among the states within 0.1 eV of the edge.", "Coordinates of k are in the reciprocal axes of the conventional cell.", "The remaining notes are on the crystal's structure and ground state.", "The gap of an oxide of Zn, Cd, In or tetravalent Sn in r²SCAN is often half the real one."], "values": {"electron_mass_mₑ": 0.27, "electron_masses_by_direction_mₑ": {"at 10° from [1−10]": 0.25, "at 8° from [111]": 0.27, "at 13° from [11−1]": 0.29}, "electron_density_of_states_mass_mₑ": 0.27, "effective_density_of_conduction_states_at_300_K_per_cm3": 3.5e+18, "conduction_bottom_at": "Γ", "distance_to_the_next_conduction_band_eV": 3.36, "hole_mass_mₑ": 5.2, "hole_masses_by_direction_mₑ": {"at 18° from [11−1]": 2.9, "at 9° from [1−10]": 8.2, "at 20° from the normal to the ab plane": 9.9}, "hole_density_of_states_mass_mₑ": 7.1, "effective_density_of_valence_states_at_300_K_per_cm3": 4.8e+20, "valence_top_at": "zone-boundary point k = (0.5, 0, 0)", "distance_to_the_next_valence_band_eV": 0.08}, "structure": {"cell": {"a": 5.347, "b": 5.537, "c": 6.925, "alpha": 105.39, "beta": 102.05, "gamma": 106.88}, "sites": [["Cd", "2i", 0.3384, 0.6894, 0.2326], ["Ge", "1a", 0, 0, 0], ["Ge", "1b", 0, 0, 0.5], ["Ge", "2i", 0.3136, 0.6802, 0.749], ["O", "2i", 0.0645, 0.6765, 0.8799], ["O", "2i", 0.0848, 0.9441, 0.2513], ["O", "2i", 0.2767, 0.3546, 0.6006], ["O", "2i", 0.2907, 0.8734, 0.5878], ["O", "2i", 0.3767, 0.2199, 0.0503]], "relaxed_in": "r²SCAN", "starting_structure": "a calculated one from the Materials Project"}, "ground_state": {"method": "r²SCAN", "program": "dft", "energy_above_hull_meV_per_atom": 7, "magnetic_order": "none"}, "run_times": {"this_property": ["r²SCAN single point with band energies, 5 runs (16 atoms, 60 k-points): from 12 s (bands at 234 k-points) to 26 s (bands at 320 k-points) on 16 vCPUs (AMD EPYC), summing to 78 s.", "r²SCAN single point with band energies (16 atoms, 60 k-points, bands at 1 k-point): 9 s on 4 vCPUs (AMD EPYC).", "BoltzTraP2, band interpolation and Boltzmann transport (16 atoms, 4 bands, 667 irreducible k-points): 12 s on 4 vCPUs (Intel Xeon).", "Together these used 22 vCPU-minutes."]}}